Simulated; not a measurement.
{"formula": "BaLa2(TeO6)(O2)", "space_group": "P-1", "property": "lattice thermal conductivity", "of": {"temperature_K": 600}, "method": {"name": "the phonons' Boltzmann equation with three-phonon, four-phonon and isotope scattering, and wave-like tunnelling between branches, on forces from r²SCAN", "program": "The DFT code, phono3py 4.13 and FourPhonon 1.3, with our own scripts for the force constants", "known_error": "In our tests near 300 K, some in PBEsol, crystals that were too anharmonic for this method or had imaginary modes came out at 0.3 to 4 times the measured value."}, "notes": ["The crystal is taken as perfectly ordered, and any mixing of its elements on one kind of site, as in a solid solution, would usually lower the conductivity, and greatly if their masses differ widely.", "An element's sites are numbered in the order in which the structure lists them.", "Wavevectors q are in the reciprocal axes of the conventional cell.", "The values leave out spin–orbit coupling.", "The remaining notes are on the crystal's structure and ground state.", "The gap in r²SCAN is typically 20 to 30% too narrow, by our tests."], "caution": "Some of these results are doubtful; see the notes after them.", "values": {"conductivity_W_per_m_K": null}, "structure": {"cell": {"a": 5.724, "b": 5.876, "c": 7.22, "alpha": 74.22, "beta": 79.75, "gamma": 70.42}, "sites": [["Ba", "1a", 0, 0, 0], ["La", "2i", 0.4156, 0.3387, 0.3326], ["Te", "1b", 0, 0, 0.5], ["O", "2i", 0.1122, 0.1874, 0.2605], ["O", "2i", 0.2365, 0.0642, 0.6272], ["O", "2i", 0.2605, 0.7016, 0.4555], ["O", "2i", 0.4066, 0.6195, 0.008]], "relaxed_in": "r²SCAN", "starting_structure": "a calculated one from the Alexandria database"}, "ground_state": {"method": "r²SCAN", "program": "dft", "energy_above_hull_meV_per_atom": 118, "magnetic_order": "none"}, "notes_on_the_results": {"notes": ["The conductivity isn't settled, since the calculation gives its phonons a mean width of 23.0% of their frequencies, counting none as over 100%, which is too wide for the method, whose limit is 8%. That width may be the method's error, since the crystal has stiff bonds, with phonons up to 912 cm⁻¹, and where such bonds swing, as in a molecular ion, this method can overstate four-phonon scattering. Without four-phonon scattering, whose calculated rates are unsure once they are so high, the mean width would be 4.8%. The fitted force constants give no imaginary phonon.", "The solution itself came to 0.83 W/(m K), as a mean over directions. That and the figures below may be far off, and count as no values. In our tests, crystals that were too anharmonic mostly came out at 0.4 to 0.9 times their measured conductivities, but CuI at 4 times. The force constants were fitted to the forces in 142 randomly displaced supercells, with Born charges found by perturbation theory with r²SCAN.", "By direction, the solution came to 0.77 W/(m K) along a, 0.90 along b and 0.75 along c, and its principal values are 0.71, 0.75 and 1.02. The lowest lies 17° from the normal to a and b.", "The heat capacity is 2.13 MJ/(m³ K). In displacements as large as classical thermal motion's, the cubic forces are 22% of the harmonic ones. The strongest bonds set that figure, which says little of a loosely held atom. Over all the modes, most of which carry little heat, the phonons' widths are on average 23.0% of their frequencies, and would be 4.8% without four-phonon scattering. Four-phonon collisions make 43% of the scattering of those that carry the heat.", "Half of the heat is carried by phonons below 55 cm⁻¹, and nine tenths below 476, in a spectrum that reaches 912 and whose widest gap runs from 696 to 910. Half is carried by free paths of over 1.8 nm, in modes that hold 1.9% of the heat capacity. Half is carried by phonons that are faster than 2.1 km/s, and half by those that live longer than 0.88 ps. These medians follow whichever modes still carry the heat, so more scattering can raise them.", "By frequency, in steps of 100 cm⁻¹ from zero, the shares of the heat are 65, 8, 4, 5, 9 and 3%, with 4% above 600. By branch, counted from the lowest at each wavevector, the first 6 carry 16, 30, 11, 4, 3 and 2%, and the other 30 together 35%.", "These are the 8 modes with the largest shares of the heat on this mesh of 891 wavevectors, each with its number of equivalent wavevectors, its frequency, speed and lifetime, and their joint share: branch 2 at q = (0, 1/9, 0), ×2, 17 cm⁻¹, 2.9 km/s, 29 ps, 5.0%; branch 2 at q = (0, 0, 1/9), ×2, 14 cm⁻¹, 2.5 km/s, 25 ps, 2.6%; branch 2 at q = (1/11, 1/9, 0), ×2, 18 cm⁻¹, 2.4 km/s, 14 ps, 1.5%; branch 2 at q = (0, 1/9, 1/9), ×2, 23 cm⁻¹, 3.2 km/s, 6.8 ps, 1.2%; branch 1 at q = (1/11, 1/9, 0), ×2, 13 cm⁻¹, 2.7 km/s, 8.4 ps, 1.1%; branch 2 at q = (1/11, 0, 0), ×2, 17 cm⁻¹, 2.9 km/s, 6.9 ps, 1.0%; branch 2 at q = (1/11, 1/9, 1/9), ×2, 19 cm⁻¹, 2.4 km/s, 9.3 ps, 1.0%; branch 2 at q = (1/11, 0, 1/9), ×2, 23 cm⁻¹, 3.0 km/s, 6.2 ps, 0.9%. The modes nearest Γ also stand for the longer waves that the mesh misses, so their shares, and those of the lowest frequencies, depend on the mesh. The four-phonon rates are sampled at random, so the lifetime and share of a mode that is scattered mostly that way can be far off.", "It would be 75% higher without four-phonon scattering, the same with one isotope of each element, and the same by relaxation times, which treat every collision as resisting the flow. Tunnelling between modes gives 49% of it, or 0.40 W/(m K), which is left out of the shares of the heat above. Our own correction for the longest sound waves, which phono3py's mesh samples poorly, gives 5% of the conductivity. In grains of 100 nm, whose walls scatter every phonon, it is 0.79 W/(m K), or 95% as much. That includes 0.40 W/(m K) of tunnelling, which was calculated again with the walls' scattering added to the modes' widths. Of the heat in those grains, tunnelling aside, half is carried below 63 cm⁻¹ and nine tenths below 482, and the lowest three branches carry 53%. With tunnelling, the conductivity within such a grain is 0.75 W/(m K) along a, 0.85 along b and 0.71 along c. Tunnelling isn't calculated again for the mean values without four-phonon scattering and with one isotope of each element, but is held at 0.40 W/(m K).", "By the fitted force constants, the lowest optical mode at Γ is 58 cm⁻¹, with 78% of its kinetic energy on Ba; and the lowest mode of the waves that double the cell, at q = (0, 1/2, 1/2), is 37 cm⁻¹, with 64% of its kinetic energy on Ba and 32% on O (16% on O1 and 14% on O3). Under 40 cm⁻¹ the fit can be off by tens of cm⁻¹, and can hide a weak instability. A mode can be low because its atoms are heavy, so these shares needn't show which atom is held most loosely.", "At 600 K its phonons are strongly damped. Heat then also shifts their frequencies, which is left out, and can change the value by a third or more. The widths and the four-phonon share may be too high, and the conductivity too low, since the crystal has stiff bonds, with phonons up to 912 cm⁻¹, and where such bonds swing, as in a molecular ion, this method can overstate four-phonon scattering.", "A separate calculation of its harmonic spectrum, by frozen waves, found no imaginary mode at its own wavevectors."]}, "run_times": {"this_property": ["Drawing of randomly displaced supercells: 1 s on 4 vCPUs (AMD EPYC).", "r²SCAN single point, 70 runs: from 9 s (36 atoms, 4 k-points) to 30 s (48 atoms, 6 k-points) on 4 vCPUs, summing to 18 min.", "r²SCAN single point, 76 runs: from 5 s (60 atoms, 4 k-points) to 28 s (60 atoms, 12 k-points) on 16 vCPUs, summing to 16 min.", "r²SCAN DFPT permittivity and Born charges with their ground state (12 atoms, 48 k-points, further k-points of its own for the field's response): 11 s on 16 vCPUs (AMD EPYC).", "phono3py and FourPhonon, phonon Boltzmann transport with three-phonon scattering and randomly sampled four-phonon processes, after a fit of force constants to given forces (12 atoms, 891 three-phonon q-points): 9.8 min on 16 vCPUs (AMD EPYC).", "Together these used 8.1 vCPU-hours."]}}